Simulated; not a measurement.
{"formula": "As2SeS2", "space_group": "P2_1/c", "property": "spin–orbit splittings at the band edges", "method": {"name": "r²SCAN with spin–orbit coupling", "program": "dft", "known_error": "In our tests on 11 semiconductors with no atom heavier than tellurium, r²SCAN's split-off energies were typically 5% under the measured ones (in Carrier and Wei, arXiv:cond-mat/0403409), while its gaps are usually too narrow, and its spin splittings have had only one test against measurement (Sakano et al., arXiv:1205.3005)."}, "notes": ["The bands, and so the gap, were made self-consistent with spin–orbit coupling, with no atom moved.", "The crystal has an inversion, which with time reversal keeps every level twofold, so no band's spins are split.", "Coordinates of k are in the reciprocal axes of the conventional cell.", "The remaining notes are on the crystal's structure and ground state.", "The gap in r²SCAN+rVV10 is typically 20 to 30% too narrow, by our tests."], "caution": "The crystal's structure or ground state is in some doubt; see the notes after the results.", "structure": {"cell": {"a": 4.483, "b": 9.458, "c": 11.921, "beta": 107.48}, "sites": [["As", "4e", 0.053, 0.1288, 0.2785], ["As", "4e", 0.2881, 0.673, 0.9833], ["Se", "4e", 0.1802, 0.0825, 0.6633], ["S", "4e", 0.0602, 0.7044, 0.5987], ["S", "4e", 0.3688, 0.6313, 0.3831]], "relaxed_in": "r²SCAN+rVV10", "starting_structure": "a calculated one from the Alexandria database"}, "values": {"r²SCAN_gap_without_the_coupling_eV": 1.26, "r²SCAN_gap_with_the_coupling_eV": 1.26, "valence_top_at": "zone-boundary point k = (0.5, 0, 0)", "conduction_bottom_at": "Γ", "valence_spin_splitting_meV": 0, "valence_spin_splitting_coefficient_α_eV_Å": 0, "conduction_spin_splitting_meV": 0, "conduction_spin_splitting_coefficient_α_eV_Å": 0}, "measured": ["Measured on As40S40Se20 (amorphous): optical gap 2.1 eV.", "Measured on As2S2Se (amorphous): optical gap 1.79 eV (298 K, glass; edge at 15% transmission, 0.178 cm thick (absorption about 8 cm-1), optical transmission)."], "ground_state": {"method": "r²SCAN+rVV10", "program": "dft", "energy_above_hull_meV_per_atom": 20, "magnetic_order": "none"}, "notes_on_the_results": {"notes": ["Without the coupling, neither edge is a threefold level that lies clear of the other bands, so no split-off energy is given.", "The remaining notes are on the crystal's structure and ground state.", "The crystal lies 20 meV per atom above another structure of this formula, one from our own calculations in space group P2_1/c too but with its atoms arranged differently."]}, "run_times": {"this_property": ["r²SCAN single point, 2 runs (20 atoms): 12 s (20 k-points) and 32 s (84 k-points) on 4 vCPUs (Intel Xeon 6975P-C).", "r²SCAN single point with band energies, 2 runs (20 atoms, 20 k-points): 24 s (bands at 19 k-points) and 32 s (bands at 63 k-points) on 4 vCPUs.", "r²SCAN+SOC single point with band energies (20 atoms, 20 k-points, with a search for the band edges over many further k-points): 28 s on 16 vCPUs (AMD EPYC).", "Together these used 14 vCPU-minutes."]}}